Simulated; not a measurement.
{"formula": "GeS", "space_group": "Pnma", "property": "an insulator's band gap by Slater's half-occupation idea, a semilocal stand-in for GW", "method": {"name": "the DFT-1/2 method, starting from the crystal as relaxed in r²SCAN+rVV10", "program": "VASP 6.6.1; Quantum ESPRESSO 7.5 for the free atoms' tabulated potentials", "run_in": "PBEsol-1/2", "in_general": "Ferreira, Marques and Teles's method (2008) adds to PBEsol the change in an atom's potential on losing half an electron, cut off to give the widest gap. It is self-consistent, without spin–orbit coupling. Against Tran and Blaha's measured gaps (2017), ours average 0.3 eV too wide for 32 semiconductors (at worst 1.0), and too narrow for five wide-gap oxides (0.5), seven wide-gap halides (1.0), and copper(I) oxide and halides (0.9). Quantum ESPRESSO's atomic code gives that change in the potential, and VASP the levels. Our own scripts trim the change, add it to the PAW data, choose the shells and radii, and find the band edges.", "caveats": ["Its base functional and its rule for d shells were kept here partly because the alternatives overshot measured gaps further, and this crystal may have been among those compared."]}, "caution": "Some of these results are doubtful; see the notes after them.", "values": {"band_gap_in_PBEsol-1/2_in_eV": 1.99, "excess_of_the_least_direct_gap_over_the_band_gap_in_PBEsol-1/2_in_eV": 0.04}, "structure": {"cell": {"a": 10.574, "b": 3.604, "c": 4.424}, "sites": [["Ge", "4c", 0.1244, 0.25, 0.1302], ["S", "4c", 0.3476, 0.25, 0.9902]], "relaxed_in": "r²SCAN+rVV10", "starting_structure": "a measured one from the Crystallography Open Database"}, "notes_on_the_results": {"notes": ["Band gap in PBEsol-1/2, by VASP, on the structure that r²SCAN+rVV10 gave: 1.99 eV, indirect, from Γ to a point near k = (0, 0.44, 0.17). The least direct gap is 2.02 eV, at Γ. Here k is in the reciprocal axes of the conventional cell.", "In plain PBEsol, the valence top's projection on the atoms' orbitals is 64% S p, 22% Ge s and 11% Ge p. Ge 4s came to hold a quarter of it once another shell had been corrected. Half an electron was taken from each of S 3p and Ge 4s.", "The radii were scanned on a coarser k-mesh, where plain PBEsol gives a gap of 1.02 eV. With S 3p's potential cut off at 1.45, 1.69 and 1.98 Å, the gap is 1.86, 2.02 and 1.90 eV, against 1.09 without it, so 1.71 Å was taken, at the peak of a curve through those. With Ge 4s's potential cut off at 0.77, 0.90 and 1.05 Å, the gap is 2.01, 2.02 and 2.01 eV, against 1.92 without it, so 0.89 Å was taken, at the peak of a curve through those.", "With the correction, the projection is 64% S p and 26% Ge s at the valence top, and 57% Ge p, 12% Ge s and 12% S p at the conduction bottom. The tin and lead chalcogenides that we tested have such a top too, and their gaps came out too wide by about 0.6 eV or more, partly for want of spin–orbit coupling.", "Band gap in r²SCAN+rVV10 itself, by our DFT code in the ground state: 1.29 eV, direct, at Γ."], "on_the_method": {"caveats": ["With the correction, the projection is 64% S p and 26% Ge s at the valence top, and 57% Ge p, 12% Ge s and 12% S p at the conduction bottom. The tin and lead chalcogenides that we tested have such a top too, and their gaps came out too wide by about 0.6 eV or more, partly for want of spin–orbit coupling."]}}, "run_times": {"this_calculation": ["VASP, PBEsol-1/2 ground state and band-edge search, with the coarser runs that choose the correction (8 atoms, 60 k-points): 2.7 min on 16 vCPUs (Intel Xeon)."]}}